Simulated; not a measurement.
{"formula": "La2AgIn", "space_group": "P4/mmm", "property": "relaxed structure and formation energy", "method": {"name": "r²SCAN", "program": "dft", "known_error": "On alloys and other crystals with few anions or none in our tests, it missed measured formation enthalpies by 0.05 eV per atom and volumes by 1.5% on average. Its competing phases and elements may have used any of our builds. Put on one zero, their energies agreed within 0.13 meV per atom in nine of ten, but about one magnetic run in fifty ended in another state."}, "notes": ["A learned potential took the relaxation's first steps, and DFT finished it. No distortion of lower symmetry was looked for, except any that an order of spins or orbitals brings, so the crystal may be unstable against one.", "The hull is built from a list of measured and predicted phases of these elements, in the same method. Most of those were relaxed by a learned potential and then loosely by DFT, which in a few left the potential's cell as it was.", "In our tests the cohesive energies of 22 transition metals missed by 0.4 eV per atom on average, and a compound carries its elements' errors in proportion.", "The states at the Fermi level are averaged over about 0.1 eV.", "The formation energy is relative to double hcp La, fcc Ag and tetragonal In."], "caution": "Some of these results are doubtful; see the notes after them.", "values": {"formation_energy_eV_per_atom": -0.451, "energy_above_hull_meV_per_atom": 18, "cohesive_energy_eV_per_atom": 3.73, "band_gap_eV": 0.0, "states_at_fermi_level_per_eV_per_atom": 0.82, "unenhanced_sommerfeld_coefficient_mJ_per_K2_per_mol_of_atoms": 1.93, "density_g_per_cm3": 7.08, "volume_Å3_per_atom": 29.34, "magnetic_order": "ferromagnetic", "kind_of_order_is_decided_in_this_method": false, "net_moment_μB_per_formula_unit": 0.45, "dimensions_of_bonding": 3, "is_polar": false, "nearest_neighbours_Å": {"La–Ag": 3.32, "La–In": 3.42}, "neighbours": {"La": "4 Ag at 3.32 Å, 4 In at 3.42 Å and 5 La (4 at 3.81 and 1 at 3.89 Å)", "Ag": "8 La at 3.32 Å", "In": "8 La at 3.42 Å"}, "shortest_distances_of_other_pairs_Å": {"Ag–Ag": 3.81, "In–In": 3.81}, "lowest_mixture_of_other_formulas": [{"formula": "La5In3", "space_group": "I4/mcm", "share_of_atoms": 0.5, "formation_energy_eV_per_atom": -0.547, "structure_is_by_analogy": true}, {"formula": "La2Ag2In", "space_group": "Cmmm", "share_of_atoms": 0.312, "formation_energy_eV_per_atom": -0.447, "structure_is_by_analogy": true}, {"formula": "LaAg2", "space_group": "Imma", "share_of_atoms": 0.188, "formation_energy_eV_per_atom": -0.3, "structure_is_from": "the Materials Project"}], "energy_above_that_mixture_meV_per_atom": 18}, "structure": {"cell": {"a": 3.807, "c": 8.098}, "sites": [["La", "2g", 0, 0, 0.2402], ["Ag", "1c", 0.5, 0.5, 0], ["In", "1d", 0.5, 0.5, 0.5]], "relaxed_in": "r²SCAN", "before_relaxation": {"source": "a guess, made by putting other elements into another crystal's structure, and relaxing or resizing it with learned potentials", "space_group": "P4/mmm", "cell": {"a": 3.75, "c": 8.162}, "sites": [["La", "2g", 0, 0, 0.2407], ["Ag", "1c", 0.5, 0.5, 0], ["In", "1d", 0.5, 0.5, 0.5]]}}, "notes_on_the_results": {"notes": ["Learned potentials relaxed some other structures of this formula and put them higher, and DFT didn't calculate them, so one may still be lower. The nearest is in space group Fm-3m, and is estimated to lie about 10 meV per atom higher.", "The relaxed crystal is itself among the listed phases, one built by analogy with a form of Gd₂AgIn.", "The magnetic order is undecided, since the lowest states are too close to rank with confidence. DFT often gives a metal weak moments that the real one lacks, so this one's may not be real."]}, "run_times": {"relaxation_and_ground_state": ["The learned potential PET-MAD, first guess at the structure, which DFT may not use (4 atoms): 20 s on 4 vCPUs (AMD EPYC).", "r²SCAN single point, 10 runs: from 5 s (4 atoms, 294 k-points, light settings) to 38 s (8 atoms, 147 k-points, spin-polarised, light settings) on 4 vCPUs (AMD EPYC), summing to 3.2 min.", "r²SCAN relaxation (4 atoms, 300 k-points, spin-polarised, 4 steps): 20 s on 4 vCPUs (AMD EPYC).", "r²SCAN relaxation, 2 runs (4 atoms, 1,800 k-points): 15 s (5 steps) and 36 s (spin-polarised, 6 steps) on 16 vCPUs (AMD EPYC).", "r²SCAN single point with band energies (4 atoms, 1,800 k-points, bands at 175 k-points, spin-polarised): 18 s on 16 vCPUs (AMD EPYC).", "Together these used 34 vCPU-minutes."]}}